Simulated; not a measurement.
{"formula": "K5NaH6", "space_group": "C2/m", "property": "effective masses", "method": {"name": "r²SCAN without spin–orbit coupling or phonons, as the bare bands' conductivity masses, averaged over each edge's carriers at 300 K", "program": "The DFT code and BoltzTraP2 26.3.1", "known_error": "We have no test on bands as narrow as its holes', whose masses depend strongly on the functional, and whose real carriers often hop as small polarons, while in our tests the electrons' masses of 12 semiconductors were 8% off HSE06's."}, "notes": ["A carrier's mass is the harmonic mean over directions.", "The distance to the next band is the least at one k-point, among the states within 0.1 eV of the edge.", "Coordinates of k are in the reciprocal axes of the conventional cell.", "The remaining notes are on the crystal's structure and ground state.", "The gap in r²SCAN is typically 20 to 30% too narrow, by our tests."], "values": {"electron_mass_mₑ": 0.58, "electron_masses_by_direction_mₑ": {"at 3° from the normal to the ab plane": 0.36, "at 3° from a": 0.77, "along b": 0.91}, "electron_density_of_states_mass_mₑ": 0.65, "effective_density_of_conduction_states_at_300_K_per_cm3": 1.3e+19, "conduction_bottom_at": "Γ", "distance_to_the_next_conduction_band_eV": 0.76, "hole_mass_mₑ": 3.9, "hole_masses_by_direction_mₑ": {"along b": 3.5, "at 7° from [10−1]": 3.8, "at 7° from [101]": 4.8}, "hole_density_of_states_mass_mₑ": 7.4, "effective_density_of_valence_states_at_300_K_per_cm3": 5.1e+20, "valence_top_at": "near k = (0.3, 0, −0.09)", "distance_to_the_next_valence_band_eV": 0.0}, "structure": {"cell": {"a": 6.769, "b": 11.747, "c": 6.756, "beta": 109.43}, "sites": [["K", "2a", 0, 0, 0], ["K", "4g", 0, 0.3357, 0], ["K", "4h", 0, 0.1671, 0.5], ["Na", "2d", 0, 0.5, 0.5], ["H", "4i", 0.2659, 0, 0.7341], ["H", "8j", 0.2392, 0.3419, 0.7427]], "relaxed_in": "r²SCAN", "starting_structure": "a calculated one from the Alexandria database"}, "ground_state": {"method": "r²SCAN", "program": "dft", "energy_above_hull_meV_per_atom": 19, "magnetic_order": "none"}, "run_times": {"this_property": ["r²SCAN single point with band energies, 5 runs (12 atoms, 36 k-points): from 4 s (bands at 260 k-points) to 16 s (bands at 320 k-points) on 16 vCPUs, summing to 55 s.", "r²SCAN single point with band energies (12 atoms, 36 k-points, bands at 1 k-point): 17 s on 4 vCPUs (Intel Xeon).", "BoltzTraP2, band interpolation and Boltzmann transport (12 atoms, 6 bands, 579 irreducible k-points): 7 s on 4 vCPUs (Intel Xeon).", "Together these used 16 vCPU-minutes."]}}